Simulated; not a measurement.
{"material": "amorphous Ti₀.₉Sc₀.₁O₁.₉₅ on monolayer MoTe₂", "family": "amorphous insulators on monolayer channels", "design": {"channel": "MoTe2", "host": "Ti", "guest": "Sc", "share": 0.1, "nitrogen": 0}, "what": "one periodic stack of amorphous Ti₀.₉Sc₀.₁O₁.₉₅ and monolayer MoTe₂, with two interfaces", "formula": "Mo12Sc4Ti40H8O90Te24", "method": "A stack is periodic, with one perfect trigonal prismatic sheet of 12 formula units between the two faces of a film of the insulator. The film was melted and quenched alone by the learned potential PET-MAD, with every mass set to 25 u, and four hydrogens on each face, which extra anions balance (two H₂O in an oxide). Restraints kept it within 21 Å, the anions apart, and each hydrogen on an anion near its face. That potential, with D3's dispersion, laid the sheet on the film and set the stack's height. Then r²SCAN+rVV10 relaxed its atoms for up to about eight steps at Γ, and r²SCAN at one other k-point lined up the sheet and the film's middle by the potentials at their atoms. The insulator's edges are medians over 6 cells of the glass alone, which PET-MAD quenched and r²SCAN relaxed. They are from PBE0 with 1/ε∞ of exact exchange, in one snapshot of PET-MAD's zero-point and 300 K vibrations. The sheet is cut from the 2H crystal, as r²SCAN+rVV10 relaxes that. Its edges are the free sheet's in HSE06, each moved as spin–orbit coupling moves r²SCAN's. The code is our DFT code, but for the crystal, the spin–orbit shifts and the glass's ε∞, which are VASP's.", "check_against_measurements": {"summary": "This method failed its check, against 20 barriers for holes by photoemission on MoS₂ and WS₂ of one or more layers. A change of insulator was 1.31 eV off (root mean square), where 0.5 was allowed and predicting no change gives 1.28. The values were 1.0 eV off, and the worst, one each of TiO₂ and ZnO, 2.5 eV. Three changes of channel on silica were 0.95 eV off, against 0.57. Six conduction edges by internal photoemission were from 0.4 eV too low to 1.4 eV too high. These figures are from before hydrogen was tethered to the anions in the melt. The channel's gap, which the barrier for electrons subtracts, is unchecked, as are the density, the permittivity and the bonds.", "properties": {}}, "caveats": ["The barriers rest on the dipoles of the film's faces, which the potential and the assumed amount of hydrogen set, and the standard errors leave that out. The potential feels no long-range field, and nothing keeps a film unpolarised. So a stack's barriers are for the film's middle, between faces whose own can differ by 2 eV. An insulator that is grown on a sheet may meet it quite differently, and its screening of the sheet's gap isn't included.", "A stack has a gap if r²SCAN gives it over 0.3 eV at its one k-point. The others are averaged in, and the mean is unsound if they are the majority.", "By our own rule, a cell is partly crystallised if its cations' strongest Bragg peak is over half a perfect crystal's. Glassy ones have 0.15 to 0.4 of it, and some lie between.", "The hybrid's gaps of these glasses can miss those of real films by about 2 eV either way. Silica's is 9.9 eV against a measured 8.9 (Afanas'ev and Stesmans, 2000).", "The quick quench leaves defects in some films, such as molecules of water, or silicon with under four anions."], "this_stack": {"electron_barrier_ev": -0.301, "hole_barrier_ev": 3.694, "r2scan_gap_at_one_k_point_ev": 0.434}, "mean_of_all_stacks": {"electron_barrier_ev": -0.042, "hole_barrier_ev": 3.437, "percent_with_a_gap": 100.0}, "partly_crystallised": false, "strongest_bragg_peak_of_the_cations": 0.271, "closest_pair_across_without_hydrogen": {"atoms": "Te–O", "angstrom": 3.1}, "hydrogens_on_no_anion": 0, "quench_ps": 15.0, "structure_from_learned_potential": {"lattice_angstrom": [[12.271, 0.0, 0.0], [-6.135, 10.627, 0.0], [0.0, 0.0, 23.936]], "sites_fractional": [["Mo", 0.2091, 0.6986, 0.0782], ["Te", 0.876, 0.3642, 0.0031], ["Te", 0.8772, 0.3655, 0.1534], ["Mo", 0.3768, 0.0323, 0.0794], ["Te", 0.0433, 0.6978, 0.0025], ["Te", 0.0427, 0.6978, 0.1536], ["Mo", 0.2098, 0.1982, 0.0789], ["Te", 0.8767, 0.8652, 0.0036], ["Te", 0.879, 0.8656, 0.1537], ["Mo", 0.38, 0.5327, 0.0779], ["Te", 0.0433, 0.1975, 0.0034], ["Te", 0.0438, 0.1999, 0.1541], ["Mo", 0.5446, 0.8649, 0.0803], ["Te", 0.2114, 0.5319, 0.003], ["Te", 0.2133, 0.5332, 0.1505], ["Mo", 0.5436, 0.3662, 0.0799], ["Te", 0.211, 0.0316, 0.0034], ["Te", 0.2091, 0.0314, 0.1538], ["Mo", 0.7113, 0.6993, 0.0794], ["Te", 0.3772, 0.3636, 0.0041], ["Te", 0.3761, 0.3654, 0.1539], ["Mo", 0.878, 0.0321, 0.0791], ["Te", 0.5466, 0.7015, 0.0043], ["Te", 0.5444, 0.6973, 0.1548], ["Mo", 0.7104, 0.1987, 0.079], ["Te", 0.3786, 0.8649, 0.0056], ["Te", 0.3755, 0.8644, 0.1541], ["Mo", 0.877, 0.5317, 0.0782], ["Te", 0.5434, 0.2003, 0.0049], ["Te", 0.544, 0.199, 0.1543], ["Mo", 0.0439, 0.8645, 0.0782], ["Te", 0.709, 0.5316, 0.004], ["Te", 0.7119, 0.5328, 0.1545], ["Mo", 0.0429, 0.3646, 0.0779], ["Te", 0.7103, 0.0308, 0.0046], ["Te", 0.7116, 0.0325, 0.1544], ["O", 0.9475, 0.8821, 0.726], ["O", 0.3751, 0.9001, 0.4426], ["O", 0.4548, 0.6225, 0.7862], ["Ti", 0.0193, 0.0557, 0.5832], ["Ti", 0.4379, 0.0604, 0.8495], ["Ti", 0.0624, 0.3829, 0.6873], ["O", 0.5209, 0.5758, 0.6693], ["O", 0.8314, 0.024, 0.7405], ["O", 0.7176, 0.0683, 0.498], ["O", 0.3672, 0.3023, 0.5082], ["O", 0.6143, 0.2857, 0.3522], ["O", 0.8835, 0.5004, 0.5565], ["Ti", 0.8774, 0.637, 0.5975], ["Ti", 0.7904, 0.7751, 0.3443], ["Ti", 0.8669, 0.2328, 0.4879], ["O", 0.5804, 0.3865, 0.4563], ["O", 0.8798, 0.7019, 0.3192], ["Ti", 0.224, 0.2857, 0.7678], ["Ti", 0.5141, 0.5335, 0.7504], ["O", 0.631, 0.6692, 0.3701], ["Ti", 0.2156, 0.2761, 0.4906], ["O", 0.5819, 0.4021, 0.7071], ["Ti", 0.5193, 0.6798, 0.4164], ["O", 0.08, 0.2573, 0.7304], ["O", 0.4257, 0.5426, 0.8999], ["Ti", 0.7205, 0.2334, 0.3837], ["Ti", 0.1383, 0.9018, 0.5419], ["Ti", 0.978, 0.6913, 0.373], ["O", 0.8949, 0.3078, 0.6795], ["O", 0.6857, 0.2527, 0.609], ["O", 0.6105, 0.4701, 0.5734], ["O", 0.3674, 0.5511, 0.3852], ["Ti", 0.0137, 0.4368, 0.3316], ["Ti", 0.585, 0.0955, 0.6543], ["Ti", 0.457, 0.6711, 0.5398], ["Ti", 0.705, 0.9601, 0.7927], ["O", 0.7815, 0.6913, 0.5515], ["O", 0.8526, 0.9947, 0.5854], ["O", 0.1121, 0.0955, 0.7849], ["O", 0.0863, 0.2076, 0.545], ["O", 0.058, 0.0903, 0.6581], ["O", 0.3329, 0.6845, 0.5712], ["O", 0.9365, 0.6364, 0.7389], ["Ti", 0.5533, 0.9861, 0.4507], ["O", 0.3284, 0.4153, 0.7186], ["O", 0.2588, 0.7497, 0.7546], ["O", 0.3198, 0.1923, 0.7388], ["O", 0.3864, 0.678, 0.4699], ["Sc", 0.4961, 0.282, 0.771], ["O", 0.5294, 0.0342, 0.9052], ["Ti", 0.3261, 0.7922, 0.5167], ["O", 0.1277, 0.8553, 0.7971], ["O", 0.6624, 0.023, 0.6146], ["O", 0.7177, 0.0966, 0.8278], ["O", 0.5118, 0.8878, 0.5206], ["O", 0.0086, 0.7565, 0.6379], ["O", 0.0671, 0.4167, 0.2621], ["Ti", 0.7289, 0.2354, 0.7901], ["O", 0.8825, 0.7622, 0.4211], ["Ti", 0.7872, 0.9957, 0.4231], ["O", 0.0256, 0.5868, 0.3346], ["Ti", 0.1925, 0.7324, 0.8236], ["Ti", 0.6945, 0.9505, 0.5598], ["Ti", 0.2658, 0.9553, 0.4137], ["O", 0.996, 0.9367, 0.5252], ["Ti", 0.5226, 0.4484, 0.5064], ["O", 0.1995, 0.2622, 0.4162], ["O", 0.2372, 0.3488, 0.2908], ["O", 0.8434, 0.9402, 0.3695], ["O", 0.8, 0.3076, 0.4488], ["O", 0.4486, 0.9332, 0.6677], ["O", 0.7284, 0.8599, 0.8407], ["Sc", 0.5785, 0.3357, 0.6305], ["O", 0.765, 0.4165, 0.767], ["Ti", 0.9514, 0.4941, 0.7792], ["Ti", 0.0857, 0.3816, 0.5626], ["Ti", 0.9974, 0.5791, 0.4964], ["Ti", 0.3568, 0.432, 0.6411], ["O", 0.2686, 0.6466, 0.8561], ["O", 0.6122, 0.768, 0.5792], ["Ti", 0.222, 0.0236, 0.7823], ["Ti", 0.9872, 0.0522, 0.7278], ["Ti", 0.8612, 0.8023, 0.4916], ["O", 0.8936, 0.3369, 0.8089], ["O", 0.924, 0.1546, 0.4434], ["O", 0.0349, 0.4346, 0.4943], ["O", 0.3224, 0.109, 0.8481], ["O", 0.4411, 0.528, 0.573], ["O", 0.2036, 0.9805, 0.4763], ["Sc", 0.2876, 0.1163, 0.6558], ["O", 0.4311, 0.3664, 0.3674], ["O", 0.8051, 0.4813, 0.6504], ["Ti", 0.4986, 0.249, 0.4039], ["O", 0.2245, 0.3816, 0.8243], ["O", 0.5818, 0.2172, 0.8266], ["O", 0.1948, 0.9592, 0.7047], ["O", 0.8538, 0.3073, 0.3368], ["O", 0.0329, 0.6034, 0.8349], ["O", 0.6865, 0.615, 0.7623], ["O", 0.5855, 0.8553, 0.418], ["Sc", 0.2096, 0.5361, 0.4468], ["O", 0.266, 0.8702, 0.5586], ["O", 0.1889, 0.3851, 0.628], ["O", 0.7719, 0.8831, 0.4821], ["O", 0.5531, 0.141, 0.438], ["O", 0.6905, 0.0699, 0.3898], ["O", 0.0818, 0.4994, 0.7364], ["Ti", 0.037, 0.8086, 0.7142], ["Ti", 0.3362, 0.5495, 0.8404], ["O", 0.0021, 0.7286, 0.5284], ["O", 0.9267, 0.5727, 0.4331], ["Ti", 0.4122, 0.886, 0.7375], ["O", 0.9083, 0.2676, 0.5646], ["O", 0.2316, 0.428, 0.5068], ["Ti", 0.2809, 0.3838, 0.3626], ["O", 0.1731, 0.6726, 0.4785], ["O", 0.1288, 0.4291, 0.3779], ["O", 0.3945, 0.0122, 0.7748], ["Ti", 0.7605, 0.5424, 0.7225], ["O", 0.0505, 0.4686, 0.6145], ["O", 0.6524, 0.1573, 0.7227], ["O", 0.5438, 0.8805, 0.7672], ["O", 0.7514, 0.8112, 0.2744], ["O", 0.1757, 0.0344, 0.5886], ["O", 0.3467, 0.1091, 0.3829], ["O", 0.4637, 0.1491, 0.6465], ["O", 0.3797, 0.3036, 0.6283], ["O", 0.7588, 0.65, 0.6536], ["O", 0.3046, 0.8757, 0.8716], ["Ti", 0.6332, 0.6309, 0.6076], ["O", 0.1326, 0.8332, 0.3766], ["Ti", 0.8547, 0.3715, 0.6163], ["O", 0.4626, 0.4052, 0.8029], ["O", 0.5478, 0.6057, 0.4792], ["H", 0.1709, 0.3624, 0.2753], ["H", 0.7276, 0.8749, 0.2743], ["H", 0.5069, 0.445, 0.3588], ["H", 0.1214, 0.4934, 0.242], ["H", 0.7196, 0.7805, 0.8289], ["H", 0.614, 0.0627, 0.8912], ["H", 0.4691, 0.4983, 0.8891], ["H", 0.3515, 0.8496, 0.8952]]}, "structure_after_r2scan": {"lattice_angstrom": [[12.271, 0.0, 0.0], [-6.135, 10.627, 0.0], [0.0, 0.0, 23.936]], "sites_fractional": [["Mo", 0.2455, 0.6854, 0.079], ["Te", 0.9137, 0.3527, 0.0031], ["Te", 0.9116, 0.3509, 0.1523], ["Mo", 0.4158, 0.0217, 0.0785], ["Te", 0.0812, 0.686, 0.0028], ["Te", 0.0803, 0.686, 0.1542], ["Mo", 0.2475, 0.1872, 0.0786], ["Te", 0.9157, 0.8536, 0.0034], ["Te", 0.9175, 0.855, 0.1537], ["Mo", 0.4177, 0.5215, 0.0779], ["Te", 0.0818, 0.187, 0.0026], ["Te", 0.0812, 0.1865, 0.1542], ["Mo", 0.582, 0.8521, 0.0787], ["Te", 0.2471, 0.5195, 0.0041], ["Te", 0.2501, 0.5191, 0.152], ["Mo", 0.5823, 0.3544, 0.0798], ["Te", 0.2488, 0.021, 0.0033], ["Te", 0.2485, 0.0206, 0.1536], ["Mo", 0.7492, 0.6881, 0.0793], ["Te", 0.4162, 0.3533, 0.0038], ["Te", 0.4146, 0.3541, 0.154], ["Mo", 0.9163, 0.0211, 0.0782], ["Te", 0.5846, 0.6884, 0.0034], ["Te", 0.5817, 0.6862, 0.1543], ["Mo", 0.7456, 0.1852, 0.078], ["Te", 0.4129, 0.8507, 0.005], ["Te", 0.4145, 0.8533, 0.1534], ["Mo", 0.9149, 0.5207, 0.0784], ["Te", 0.5814, 0.1903, 0.0039], ["Te", 0.5813, 0.1867, 0.1544], ["Mo", 0.0826, 0.8529, 0.0783], ["Te", 0.7478, 0.5209, 0.0039], ["Te", 0.7496, 0.5214, 0.1546], ["Mo", 0.0801, 0.3511, 0.0784], ["Te", 0.7479, 0.0192, 0.0031], ["Te", 0.7484, 0.0196, 0.1533], ["O", 0.9406, 0.8903, 0.7284], ["O", 0.3645, 0.9024, 0.4421], ["O", 0.4384, 0.6229, 0.7858], ["Ti", 0.0085, 0.0577, 0.5825], ["Ti", 0.4315, 0.0589, 0.8497], ["Ti", 0.052, 0.3845, 0.6875], ["O", 0.5091, 0.5762, 0.6694], ["O", 0.8255, 0.0343, 0.7349], ["O", 0.7043, 0.0731, 0.4973], ["O", 0.3588, 0.3082, 0.5085], ["O", 0.6084, 0.2904, 0.3508], ["O", 0.874, 0.5044, 0.5597], ["Ti", 0.8693, 0.6415, 0.6018], ["Ti", 0.7808, 0.7754, 0.3441], ["Ti", 0.8543, 0.2363, 0.487], ["O", 0.5719, 0.3873, 0.4558], ["O", 0.869, 0.6969, 0.3238], ["Ti", 0.2207, 0.2927, 0.7703], ["Ti", 0.4961, 0.5329, 0.7505], ["O", 0.6203, 0.6697, 0.37], ["Ti", 0.2055, 0.2773, 0.4902], ["O", 0.5687, 0.3995, 0.7094], ["Ti", 0.5086, 0.6817, 0.4153], ["O", 0.0736, 0.2609, 0.7302], ["O", 0.4183, 0.5411, 0.9001], ["Ti", 0.7146, 0.2371, 0.38], ["Ti", 0.1315, 0.9083, 0.5394], ["Ti", 0.9668, 0.6934, 0.3788], ["O", 0.8836, 0.307, 0.6801], ["O", 0.6741, 0.257, 0.6096], ["O", 0.5999, 0.474, 0.5732], ["O", 0.3559, 0.5517, 0.3858], ["Ti", 0.009, 0.4388, 0.3322], ["Ti", 0.5705, 0.0972, 0.6538], ["Ti", 0.4467, 0.6757, 0.5392], ["Ti", 0.7015, 0.9644, 0.7882], ["O", 0.7742, 0.6988, 0.555], ["O", 0.8419, 0.9981, 0.5842], ["O", 0.1067, 0.1032, 0.786], ["O", 0.0741, 0.2085, 0.5441], ["O", 0.0513, 0.0936, 0.6575], ["O", 0.3217, 0.6876, 0.5706], ["O", 0.9211, 0.6393, 0.7427], ["Ti", 0.5442, 0.9913, 0.4496], ["O", 0.3158, 0.4177, 0.7169], ["O", 0.2506, 0.7502, 0.7581], ["O", 0.3111, 0.1927, 0.7372], ["O", 0.3744, 0.6792, 0.4696], ["Sc", 0.4815, 0.2807, 0.7745], ["O", 0.5245, 0.0233, 0.8986], ["Ti", 0.3162, 0.7953, 0.5151], ["O", 0.1158, 0.8594, 0.7965], ["O", 0.6486, 0.0246, 0.6136], ["O", 0.7122, 0.0987, 0.824], ["O", 0.5021, 0.8887, 0.5195], ["O", 0.9965, 0.7541, 0.643], ["O", 0.0784, 0.4528, 0.2636], ["Ti", 0.7208, 0.2383, 0.7889], ["O", 0.8727, 0.7681, 0.4238], ["Ti", 0.7743, 0.9971, 0.4218], ["O", 0.0176, 0.5837, 0.3477], ["Ti", 0.188, 0.7354, 0.828], ["Ti", 0.6822, 0.9534, 0.5589], ["Ti", 0.2589, 0.9618, 0.4128], ["O", 0.9864, 0.9412, 0.5235], ["Ti", 0.5149, 0.4514, 0.5051], ["O", 0.1915, 0.2602, 0.4162], ["O", 0.2249, 0.3512, 0.291], ["O", 0.8328, 0.9409, 0.3701], ["O", 0.7907, 0.3116, 0.4456], ["O", 0.4337, 0.9348, 0.6677], ["O", 0.7327, 0.8654, 0.8327], ["Sc", 0.565, 0.3383, 0.6318], ["O", 0.7552, 0.4177, 0.7679], ["Ti", 0.9424, 0.4978, 0.78], ["Ti", 0.0712, 0.3808, 0.562], ["Ti", 0.9871, 0.5843, 0.5001], ["Ti", 0.3447, 0.4341, 0.6397], ["O", 0.2651, 0.6549, 0.86], ["O", 0.6019, 0.7716, 0.5796], ["Ti", 0.2138, 0.0295, 0.7828], ["Ti", 0.9827, 0.063, 0.7274], ["Ti", 0.8468, 0.8069, 0.4935], ["O", 0.8859, 0.3402, 0.8082], ["O", 0.9103, 0.1562, 0.4432], ["O", 0.0228, 0.438, 0.4948], ["O", 0.3225, 0.1212, 0.8431], ["O", 0.4318, 0.5334, 0.5729], ["O", 0.1995, 0.9934, 0.4751], ["Sc", 0.2746, 0.1168, 0.6559], ["O", 0.4219, 0.3689, 0.3676], ["O", 0.7965, 0.4833, 0.6537], ["Ti", 0.4907, 0.253, 0.4017], ["O", 0.2101, 0.3886, 0.8236], ["O", 0.5744, 0.217, 0.8262], ["O", 0.1861, 0.9617, 0.7051], ["O", 0.8479, 0.3048, 0.3338], ["O", 0.0273, 0.6061, 0.8354], ["O", 0.6677, 0.6108, 0.7646], ["O", 0.575, 0.8572, 0.4179], ["Sc", 0.1975, 0.5386, 0.4462], ["O", 0.2599, 0.8778, 0.5563], ["O", 0.1766, 0.3857, 0.6269], ["O", 0.7576, 0.8869, 0.4828], ["O", 0.5418, 0.1437, 0.4375], ["O", 0.6767, 0.0704, 0.3884], ["O", 0.0701, 0.5031, 0.7349], ["Ti", 0.0281, 0.814, 0.7203], ["Ti", 0.3271, 0.5523, 0.8435], ["O", 0.9968, 0.7347, 0.5326], ["O", 0.9063, 0.5773, 0.4402], ["Ti", 0.4036, 0.8828, 0.7372], ["O", 0.8955, 0.2676, 0.5642], ["O", 0.2185, 0.4284, 0.5053], ["Ti", 0.2679, 0.3845, 0.3625], ["O", 0.1619, 0.6757, 0.4787], ["O", 0.119, 0.4234, 0.3791], ["O", 0.3887, 0.0073, 0.7763], ["Ti", 0.7474, 0.5431, 0.7253], ["O", 0.0376, 0.4681, 0.6148], ["O", 0.6394, 0.1597, 0.7214], ["O", 0.5409, 0.8807, 0.7617], ["O", 0.7515, 0.8144, 0.2749], ["O", 0.1633, 0.0353, 0.588], ["O", 0.34, 0.1122, 0.3795], ["O", 0.4509, 0.151, 0.6447], ["O", 0.3683, 0.3059, 0.6279], ["O", 0.7441, 0.647, 0.6555], ["O", 0.2884, 0.8828, 0.8755], ["Ti", 0.622, 0.6335, 0.6078], ["O", 0.1216, 0.837, 0.3792], ["Ti", 0.843, 0.3744, 0.6184], ["O", 0.4321, 0.3981, 0.8018], ["O", 0.539, 0.6091, 0.4786], ["H", 0.1821, 0.3862, 0.269], ["H", 0.7455, 0.8875, 0.2654], ["H", 0.4958, 0.4476, 0.3572], ["H", 0.1116, 0.5273, 0.2401], ["H", 0.7231, 0.7846, 0.8225], ["H", 0.6117, 0.0571, 0.887], ["H", 0.4532, 0.487, 0.8924], ["H", 0.3269, 0.8582, 0.9051]]}, "definitions": "The barrier for holes is the channel's valence edge less the insulator's, and that for electrons is the insulator's conduction edge less the channel's. By our own rule, the glass's valence edge passes over one filled level for every 20 anions, which in oxides usually puts it 0.2 to 0.7 eV under the highest, and with nitrogen can put it further. Its conduction edge passes over up to as many empty levels that are spread over fewer than ten atoms.", "run_times": ["r²SCAN and HSE06 on the channel in our DFT code, 2 runs (3 to 12 atoms): 17 to 235 s each on 16 vCPUs (AMD EPYC, Intel Xeon).", "melt, quench and vibrations of the glass with PET-MAD, 6 runs (106 atoms): 1,578 to 1,669 s each on 4 vCPUs (AMD EPYC).", "r²SCAN relaxation of the glass in our DFT code, 6 runs (106 atoms): 140 to 824 s each on 16 vCPUs (AMD EPYC, Intel Xeon).", "levels of the glass in our DFT code, once with HSE06 and twice with dielectric-dependent PBE0, 6 runs (106 atoms): 296 to 1,146 s each on 16 vCPUs (AMD EPYC, Intel Xeon).", "melt and quench of the film with PET-MAD, 16 runs (142 atoms): 2,357 to 2,629 s each on 4 vCPUs (AMD EPYC).", "relaxation of the sheet on the film with PET-MAD and D3, 16 runs (178 atoms): 310 to 706 s each on 4 vCPUs (AMD EPYC, Intel Xeon).", "r²SCAN+rVV10 relaxation of the stack in our DFT code, 16 runs (178 atoms): 113 to 426 s each on 16 vCPUs (AMD EPYC, Intel Xeon)."]}